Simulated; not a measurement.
{"formula": "Mn5Cr(PO4)6", "space_group": "P1", "property": "electric field gradients and quadrupole couplings", "method": {"name": "r²SCAN+U (U = 1.7 eV on Mn and 1 eV on Cr)", "program": "dft", "known_error": "In our tests on 74 crystals, none a known magnet or with a U, 83 quadrupole couplings lay typically 10% from the measured ones, but small ones can be far off, and in four salts with nearly degenerate d orbitals Fe's Mössbauer splittings were mostly 1.6 to 3 times too large."}, "notes": ["The gradients are for atoms at rest. Vzz is the tensor's principal value of largest size. A coupling is the size of eQVzz/h, for the isotope's tabulated quadrupole moment Q (Stone, IAEA, INDC(NDS)-0833, 2021). A site's number counts its element's sites in the structure's order.", "The gradients are those of the magnetic state, whose order, uneven filling of the orbitals or slight distortion can give a site a gradient or an asymmetry that the structure's symmetry forbids. Where it makes a site's atoms differ, the largest is given. An NQR line leaves out the hyperfine field of that order, which would split it.", "The remaining notes are on the crystal's structure and ground state.", "In our tests on oxides, the gap in r²SCAN with a U missed measured ones by 0.5 eV on average, and was about as often too wide as too narrow.", "r²SCAN+U can choose the wrong magnetic order, or give one to a crystal that really has none.", "With a U, an order of the d orbitals can distort a crystal far more than it really does."], "caution": "Some of these results are doubtful; see the notes after them.", "structure": {"cell": {"a": 8.409, "b": 8.418, "c": 8.442, "alpha": 60.41, "beta": 60.43, "gamma": 89.83}, "sites": [["Mn", "1a", 0, 0, 0], ["Mn", "1a", 0.0679, 0.3527, 0.2971], ["Mn", "1a", 0.141, 0.7123, 0.5762], ["Mn", "1a", 0.4996, 0.4966, 0.0056], ["Mn", "1a", 0.5726, 0.8553, 0.2919], ["Cr", "1a", 0.6445, 0.2129, 0.5748], ["P", "1a", 0.3188, 0.1034, 0.0829], ["P", "1a", 0.3207, 0.4009, 0.494], ["P", "1a", 0.321, 0.814, 0.7908], ["P", "1a", 0.8141, 0.6009, 0.5112], ["P", "1a", 0.8205, 0.891, 0.7909], ["P", "1a", 0.8243, 0.3202, 0.0749], ["O", "1a", 0.0023, 0.6682, 0.4806], ["O", "1a", 0.0046, 0.4822, 0.8561], ["O", "1a", 0.0073, 0.8568, 0.6663], ["O", "1a", 0.1324, 0.0574, 0.1043], ["O", "1a", 0.1351, 0.2441, 0.6937], ["O", "1a", 0.1363, 0.8408, 0.9302], ["O", "1a", 0.3116, 0.2695, 0.1188], ["O", "1a", 0.3145, 0.6135, 0.9593], ["O", "1a", 0.3174, 0.4346, 0.2958], ["O", "1a", 0.3259, 0.797, 0.6125], ["O", "1a", 0.3262, 0.9333, 0.2724], ["O", "1a", 0.3293, 0.5974, 0.4714], ["O", "1a", 0.4998, 0.1519, 0.8723], ["O", "1a", 0.5033, 0.3677, 0.4756], ["O", "1a", 0.5033, 0.9739, 0.6602], ["O", "1a", 0.635, 0.355, 0.1085], ["O", "1a", 0.6353, 0.5239, 0.7408], ["O", "1a", 0.6387, 0.7327, 0.9062], ["O", "1a", 0.7856, 0.7632, 0.3462], ["O", "1a", 0.8045, 0.8995, 0.9766], ["O", "1a", 0.8106, 0.1266, 0.0959], ["O", "1a", 0.8345, 0.0872, 0.6148], ["O", "1a", 0.8363, 0.4385, 0.4733], ["O", "1a", 0.8398, 0.2989, 0.2581]], "relaxed_in": "r²SCAN+U (U = 1.7 eV on Mn and 1 eV on Cr)", "starting_structure": "a calculated one from the Materials Project"}, "values": {"sites": {"Mn1": {"Vzz_1e21_V_per_m2": -9.23, "asymmetry": 0.32, "Vzz_axis": "towards a neighbouring O", "isotope": "55Mn", "quadrupole_coupling_size_MHz": 73.7, "highest_NQR_line_MHz": 21.7}, "Mn2": {"Vzz_1e21_V_per_m2": -4.53, "asymmetry": 0.42, "Vzz_axis": "at 40° to its shortest bond (to O)", "isotope": "55Mn", "quadrupole_coupling_size_MHz": 36.1, "highest_NQR_line_MHz": 10.5}, "Mn3": {"Vzz_1e21_V_per_m2": 1.99, "asymmetry": 0.28, "Vzz_axis": "towards a neighbouring O", "isotope": "55Mn", "quadrupole_coupling_size_MHz": 15.8, "highest_NQR_line_MHz": 4.68}, "Mn4": {"Vzz_1e21_V_per_m2": -2.33, "asymmetry": 0.46, "Vzz_axis": "towards a neighbouring O", "isotope": "55Mn", "quadrupole_coupling_size_MHz": 18.6, "highest_NQR_line_MHz": 5.36}, "Mn5": {"Vzz_1e21_V_per_m2": -4.44, "asymmetry": 0.48, "Vzz_axis": "at 34° to its shortest bond (to O)", "isotope": "55Mn", "quadrupole_coupling_size_MHz": 35.5, "highest_NQR_line_MHz": 10.2}, "Cr": {"Vzz_1e21_V_per_m2": 1.5, "asymmetry": 0.41, "isotope": "53Cr", "quadrupole_coupling_size_MHz": 5.42, "highest_NQR_line_MHz": 2.79}, "P1": {"Vzz_1e21_V_per_m2": 1.81, "asymmetry": 0.65}, "P2": {"Vzz_1e21_V_per_m2": -2.78, "asymmetry": 0.85}, "P3": {"Vzz_1e21_V_per_m2": 1.55, "asymmetry": 0.82}, "P4": {"Vzz_1e21_V_per_m2": 1.78, "asymmetry": 0.95}, "P5": {"Vzz_1e21_V_per_m2": 1.25, "asymmetry": 0.39}, "P6": {"Vzz_1e21_V_per_m2": 1.09, "asymmetry": 0.59}, "O1": {"Vzz_1e21_V_per_m2": 12.4, "asymmetry": 0.27, "isotope": "17O", "quadrupole_coupling_size_MHz": 7.67, "highest_NQR_line_MHz": 2.27}, "O2": {"Vzz_1e21_V_per_m2": 12.6, "asymmetry": 0.23, "isotope": "17O", "quadrupole_coupling_size_MHz": 7.82, "highest_NQR_line_MHz": 2.32}, "O3": {"Vzz_1e21_V_per_m2": 12.1, "asymmetry": 0.28, "isotope": "17O", "quadrupole_coupling_size_MHz": 7.52, "highest_NQR_line_MHz": 2.22}, "O4": {"Vzz_1e21_V_per_m2": 10.8, "asymmetry": 0.23, "isotope": "17O", "quadrupole_coupling_size_MHz": 6.7, "highest_NQR_line_MHz": 1.99}, "O5": {"Vzz_1e21_V_per_m2": 9.01, "asymmetry": 0.23, "isotope": "17O", "quadrupole_coupling_size_MHz": 5.58, "highest_NQR_line_MHz": 1.66}, "O6": {"Vzz_1e21_V_per_m2": 11.2, "asymmetry": 0.24, "isotope": "17O", "quadrupole_coupling_size_MHz": 6.94, "highest_NQR_line_MHz": 2.06}, "O7": {"Vzz_1e21_V_per_m2": -10.4, "asymmetry": 0.98, "isotope": "17O", "quadrupole_coupling_size_MHz": 6.46, "highest_NQR_line_MHz": 1.71}, "O8": {"Vzz_1e21_V_per_m2": 10.4, "asymmetry": 0.96, "isotope": "17O", "quadrupole_coupling_size_MHz": 6.47, "highest_NQR_line_MHz": 1.72}, "O9": {"Vzz_1e21_V_per_m2": -10.2, "asymmetry": 1.0, "isotope": "17O", "quadrupole_coupling_size_MHz": 6.3, "highest_NQR_line_MHz": 1.67}, "O10": {"Vzz_1e21_V_per_m2": 10.3, "asymmetry": 0.99, "isotope": "17O", "quadrupole_coupling_size_MHz": 6.39, "highest_NQR_line_MHz": 1.69}, "O11": {"Vzz_1e21_V_per_m2": -10.5, "asymmetry": 0.97, "isotope": "17O", "quadrupole_coupling_size_MHz": 6.51, "highest_NQR_line_MHz": 1.73}, "O12": {"Vzz_1e21_V_per_m2": -10.3, "asymmetry": 0.96, "isotope": "17O", "quadrupole_coupling_size_MHz": 6.35, "highest_NQR_line_MHz": 1.69}, "O13": {"Vzz_1e21_V_per_m2": 10.6, "asymmetry": 0.17, "isotope": "17O", "quadrupole_coupling_size_MHz": 6.56, "highest_NQR_line_MHz": 1.96}, "O14": {"Vzz_1e21_V_per_m2": 10.4, "asymmetry": 0.17, "isotope": "17O", "quadrupole_coupling_size_MHz": 6.43, "highest_NQR_line_MHz": 1.92}, "O15": {"Vzz_1e21_V_per_m2": 10.4, "asymmetry": 0.17, "isotope": "17O", "quadrupole_coupling_size_MHz": 6.44, "highest_NQR_line_MHz": 1.92}, "O16": {"Vzz_1e21_V_per_m2": 12.3, "asymmetry": 0.29, "isotope": "17O", "quadrupole_coupling_size_MHz": 7.61, "highest_NQR_line_MHz": 2.25}, "O17": {"Vzz_1e21_V_per_m2": 12.3, "asymmetry": 0.25, "isotope": "17O", "quadrupole_coupling_size_MHz": 7.62, "highest_NQR_line_MHz": 2.26}, "O18": {"Vzz_1e21_V_per_m2": 12.5, "asymmetry": 0.22, "isotope": "17O", "quadrupole_coupling_size_MHz": 7.74, "highest_NQR_line_MHz": 2.3}, "O19": {"Vzz_1e21_V_per_m2": 9.51, "asymmetry": 0.51, "isotope": "17O", "quadrupole_coupling_size_MHz": 5.88, "highest_NQR_line_MHz": 1.69}, "O20": {"Vzz_1e21_V_per_m2": 9.78, "asymmetry": 0.86, "isotope": "17O", "quadrupole_coupling_size_MHz": 6.05, "highest_NQR_line_MHz": 1.64}, "O21": {"Vzz_1e21_V_per_m2": 10.1, "asymmetry": 0.86, "isotope": "17O", "quadrupole_coupling_size_MHz": 6.23, "highest_NQR_line_MHz": 1.69}, "O22": {"Vzz_1e21_V_per_m2": 9.85, "asymmetry": 0.73, "isotope": "17O", "quadrupole_coupling_size_MHz": 6.09, "highest_NQR_line_MHz": 1.69}, "O23": {"Vzz_1e21_V_per_m2": 9.67, "asymmetry": 0.8, "isotope": "17O", "quadrupole_coupling_size_MHz": 5.98, "highest_NQR_line_MHz": 1.64}, "O24": {"Vzz_1e21_V_per_m2": 9.88, "asymmetry": 0.75, "isotope": "17O", "quadrupole_coupling_size_MHz": 6.12, "highest_NQR_line_MHz": 1.68}}}, "ground_state": {"method": "r²SCAN+U", "program": "dft", "energy_above_hull_meV_per_atom": 48, "magnetic_order": "ferrimagnetic"}, "notes_on_the_results": {"notes": ["By Löwdin's projections, Mn1's d orbitals hold 4.92 electrons, and dxy + dx²−y² − (dxz + dyz)/2 − dz² is −0.49, with z along the axis of Vzz; Mn2's d orbitals hold 5.16 electrons, and dxy + dx²−y² − (dxz + dyz)/2 − dz² is −0.02, with z along the axis of Vzz; Mn5's d orbitals hold 5.16 electrons, and dxy + dx²−y² − (dxz + dyz)/2 − dz² is −0.02, with z along the axis of Vzz. These counts move charge from anions to cations, so they compare only between sites with like neighbours, and to about 0.03 electron. A positive imbalance makes Vzz more positive, but uneven p orbitals, which aren't counted, often outweigh it.", "Where the asymmetry is near 1, Vzz's sign and axis say little.", "The remaining notes are on the crystal's structure and ground state.", "The crystal's relaxation began in space group R3 with 36 atoms in the primitive cell, and didn't keep that symmetry.", "The electrons with a U may settle in several states, and this is the lowest that a search found in this cell."]}, "run_times": {"this_property": ["r²SCAN+U single point with electric field gradients (36 atoms, 144 k-points, spin-polarised): 3.4 min on 16 vCPUs (AMD EPYC).", "r²SCAN+U single point (36 atoms, 144 k-points, spin-polarised): 4.1 min on 16 vCPUs (AMD EPYC).", "Together these used 2.0 vCPU-hours."]}}